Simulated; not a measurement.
{"formula": "BaCo2(PO4)2", "space_group": "P-3", "property": "orbital make-up of the electronic states", "method": {"name": "r²SCAN+U (U = 2.3 eV on Co), with Löwdin's projections of the states", "program": "our DFT code", "known_error": "In our tests on eleven compounds of Cr to Ni, VASP's U, which acts on other orbitals than our DFT code's, gave the d states 1 to 9 points more of the valence edge, in one made the lowest empty state another band's, and moved the d states' centre up by up to 0.4 eV and the anion's p down by up to 0.6 in the five where those were compared, while another choice of orbitals often changes a share by 10 to 60% of itself."}, "notes": ["Our DFT code projects the states on free atoms' orbitals, made orthogonal by Löwdin's method, and our own script averages over energy, so counts and shares are approximate.", "A shell's centre is the mean energy of the middle 80% of its filled states, over all its element's atoms, and its marks are the means around their 10% and 90% points. Its count includes its share of the bonds, so a formally empty shell has one too.", "What a shell has below the lowest energy that is counted, as in the 2s bands of N, O and F, is left out, so its count can be short.", "Energies are from the valence-band top, and states are counted down to −12 eV, or −17 for Ba 5p. A shell may have gaps between its marks, so its centre is a mean and needn't be a level. Weight in a distant band can pull a mark far out, and the centre too.", "The U lowers the filled states of the shell that it acts on and raises the empty ones, so these figures depend on its size.", "The shares of the highest filled and the lowest empty state are means over any states that are degenerate with them. Those within 0.3 eV can differ, since a flatter band nearby can outweigh that state.", "The rest of the states lies in shells that aren't named, such as most elements' outer s, or in no orbital, as between the atoms. Most metals' empty p shells aren't projected on, so their neighbours' counts and shares take in part of that weight.", "The empty d shell of Ba is projected on for the shares, and not for the counts.", "The d shell of Ba is wide enough to take in part of the neighbours' states, so its weight in the filled states can be too high.", "These states are calculated without spin–orbit coupling, which would split Ba 5p.", "The remaining notes are on the crystal's structure and ground state.", "A real form can lie above another if it is made at high pressure or temperature. DFT can also misrank two forms, as r²SCAN puts rutile above anatase, and hcp Co above bcc.", "In our tests on oxides, the gap in r²SCAN with a U missed measured ones by 0.5 eV on average, and was about as often too wide as too narrow.", "r²SCAN+U can choose the wrong magnetic order, or give one to a crystal that really has none."], "caution": "The crystal's structure or ground state is in some doubt; see the notes after the results.", "values": {"filled_shells": {"Ba 5p": {"electrons_per_atom": 6.0, "centre_eV": -11.11, "lower_mark_eV": -11.2, "upper_mark_eV": -10.1}, "Co 3d": {"electrons_per_atom": 7.2, "centre_eV": -2.27, "lower_mark_eV": -5.2, "upper_mark_eV": -0.1}, "P 3p": {"electrons_per_atom": 1.0, "centre_eV": -5.58, "lower_mark_eV": -6.6, "upper_mark_eV": -2.8}, "O 2p": {"electrons_per_atom": 5.2, "centre_eV": -3.4, "lower_mark_eV": -6.8, "upper_mark_eV": -0.9}}, "shares_within_0.3_eV_of_the_valence_band_top_percent": {"Co 3d": 65, "O 2p": 32, "P 3p": 1, "the rest": 1}, "shares_within_0.3_eV_of_the_conduction_band_bottom_percent": {"Co 3d": 86, "O 2p": 5, "Ba 5d": 1, "P 3p": 1, "the rest": 7}, "shares_of_the_highest_filled_state_percent": {"Co 3d": 64, "O 2p": 34, "Ba 5d": 1, "the rest": 1}, "shares_of_the_lowest_empty_state_percent": {"Co 3d": 83, "O 2p": 4, "the rest": 13}}, "structure": {"cell": {"a": 5.341, "c": 8.11}, "sites": [["Ba", "1a", 0, 0, 0], ["Co", "2d", "1/3", "2/3", 0.3083], ["P", "2d", "1/3", "2/3", 0.7287], ["O", "2d", "1/3", "2/3", 0.5432], ["O", "6g", 0.0381, 0.4302, 0.7979]], "relaxed_in": "r²SCAN+U (U = 2.3 eV on Co)", "starting_structure": "a calculated one from the Materials Project"}, "ground_state": {"method": "r²SCAN+U", "program": "our DFT code", "energy_above_hull_meV_per_atom": 24, "magnetic_order": "antiferromagnetic"}, "notes_on_the_results": {"notes": ["The highest energy at which Ba 5p holds most of the states is −11.02 eV, and the next band begins 2.20 eV above that.", "The remaining notes are on the crystal's structure and ground state.", "The crystal lies 24 meV per atom above another structure of this formula, a measured one (COD 2007824) in space group R-3.", "The electrons with a U may settle in several states, and this is the lowest that a search found in this cell."]}, "run_times": {"this_property": ["Our DFT code, r²SCAN+U single point with density of states, 2 runs (13 atoms, 108 k-points, 1,008-point k-mesh for the density of states, spin-polarised): 47 to 51 s each on 16 vCPUs (AMD EPYC).", "Of these, the runs added for the analysis of the shells (methods run: r²SCAN+U) used 13 vCPU-minutes.", "Of these, the runs added for the analysis of the band edges (methods run: r²SCAN+U) used 14 vCPU-minutes.", "A calculation may also rest on runs that weren't added for it."]}}